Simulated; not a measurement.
{"formula": "HfZrB4", "space_group": "Immm", "property": "Bader charges", "method": {"name": "r²SCAN, with Bader's analysis of the density", "program": "our DFT code", "known_error": "In our tests on over 100 crystals, our DFT code's and VASP's mean charges of an element differed by 0.01 e in the median, and by about 0.3 e at most, in perchlorates, where our DFT code's match a calculation with all the electrons."}, "notes": ["A Bader charge is not an oxidation state: in a salt it's usually smaller, and in an alloy it also counts how the atoms share the space.", "Our own script averages the atoms' charges, and gives any maximum of the density on a bond between two like atoms of a non-metal or metalloid to those atoms.", "Electrons between the atoms, as in an electride, count as an atom's unless the density has a maximum there.", "The values leave out spin–orbit coupling."], "values": {"mean_charges_e": {"Hf": 1.69, "Zr": 1.64, "B": -0.83}, "mean_basin_volumes_Å3": {"Hf": 11.7, "Zr": 11.6, "B": 9.3}}, "structure": {"cell": {"a": 3.152, "b": 5.46, "c": 7.03}, "sites": [["Hf", "2a", 0, 0, 0], ["Zr", "2c", 0.5, 0.5, 0], ["B", "8l", 0, 0.3334, 0.2506]], "relaxed_in": "r²SCAN", "starting_structure": "a calculated one from the Alexandria database"}, "ground_state": {"method": "r²SCAN", "program": "our DFT code", "energy_above_hull_meV_per_atom": 1, "magnetic_order": "none"}, "run_times": {"this_property": ["Our DFT code, r²SCAN single point with Bader charges (6 atoms, 1,536 k-points): 28 s on 4 vCPUs (Intel Xeon)."]}}